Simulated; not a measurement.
{"what": "the O 1s and Hf 4f XPS lines at a defect", "defect": "interstitial H", "place": "2.7 Å into the amorphous SiO₂ from interface 3, the second interface of SiO₂ with HfO₂", "stack": "HfO₂/SiO₂ on Si(110)", "series": ["XPS lines: interstitial H in a stack of HfO₂/SiO₂ on Si(110), by its depth at interface 3, the second interface of SiO₂ with HfO₂"], "model": "The clean cell has 290 atoms and is 10.9 × 11.5 Å in the plane. It repeats 15 Å of Si, 5 Å of amorphous SiO₂, 10 Å of amorphous HfO₂ and 5 Å of amorphous SiO₂, with no vacuum. The cell is a periodic stack of 15 Å of Si(110), at its own r²SCAN lattice in the plane, and 10 Å of amorphous HfO₂, of about 8.9 g/cm³, with 5 Å of amorphous SiO₂ between them on each side. The channel's two faces have 20 Si–O and 4 Si–H bonds. The film has just enough oxygen to close every shell. The learned potentials NEP89 and PET-MAD melted the film and cooled it over about 160 ps, with restraints that kept the faces' chosen bonds, the layers and a small dipole, and kept it from crystallising. It was chosen from several such quenches for a clean gap and a weak field in the channel, in r²SCAN. r²SCAN made and undid 24 defects in it, to let it settle, and relaxed its atoms and its period. A real interface has many local structures, and this is only one model.", "method": "XPS binding energies by ΔSCF in VASP 6.6.1, with plane waves to 420 eV and PAW potentials, in the screened hybrid HSE06, the meta-GGA r²SCAN and the GGA PBEsol, each self-consistent. A binding energy is the total energy with one core electron taken from one atom, less the ground state's, with the atoms held. The valence electrons relax about the hole. The hole is spherical and has no spin, and the other core electrons are frozen, so there are no multiplets, spin–orbit splittings, satellites or widths. The structures were relaxed beforehand in our DFT code's HSE06. The runs have the one k-point (¼, ¼, ¼). The electron leaves the cell, and the hole's periodic images are removed by this study's own solution of Komsa and Pasquarello's model, with the layers' calculated optical permittivities. That leaves a lone hole at its nearest interface, with the thick layer on each side going on for ever, and with any layer of under 8.5 Å between them as it is. No layer has free carriers. The defect has the lowest form that a search found near its site, from starts that were built by rule or proposed by learned potentials. It's named as it was built, and its bonds show what it became. Only a few of the added and near atoms have a hole. Most near ones were picked for a bond to an added atom or for the largest change of their potential in our DFT code, so they aren't typical. Each charge has the spin that a search for lower electronic states found in our DFT code, and keeps it with the hole. Of the charges that stayed at the defect, those given are up to three that HSE06 has lowest as the Fermi level crosses the gap of Si, with the one at its top, and the neutral one of a bare O vacancy. None under −4 was tried, and those over +4 only for some impurities and added protons. The defect's own images are removed by that model too, with static permittivities, and its cell is lined up with the clean stack at the far atoms. The PAW files are H, Hf_sv_GW, O and Si_GW. VASP's warning from BRMIX comes once, as a charged cell's run starts from neutral atoms' densities, and is harmless there. Where mixing didn't settle, a run went on by direct minimisation, and any error from FEXCP is that first try's.", "known_errors": "Against measurements, this study's HSE06 values (r²SCAN's at metals) were off on average by 0.32 eV (28.4%) in 55 shifts of atoms at interfaces or defects (with the right sign in 50 of the 51 of 0.3 eV or more), 0.33 eV (12.1%) in 16 shifts between layers (with the right sign in 16 of the 16 of 0.3 eV or more) and 0.42 eV (42% of a typical shift of 1 eV) in 38 lines counted from another element's or from a metal's Fermi level. Our marks are 25% with nine right signs in ten for each of the first two groups, and 0.5 eV for the third. By those, the first misses. Without GeO₂'s values, whose miss led us to change Ge's PAW file, the first group was 0.29 eV (26.6%) off, and the first misses. 49 more measured values have no calculated one. A measured peak's assignment to a bonding is itself often inferred, and some were measured on another shell, as Ga's and Ge's 3d. Of the shifts in the first two groups, O's 12 were 0.50 eV (32.1%) off. As a test of the frozen core, HSE06's shifts between gas molecules were set against all-electron ΔSCF in PySCF: O 1s was, on average over 15 shifts, 0.02 eV (1%) off; Hf 4f was, on average over 3 shifts, 0.29 eV (21%) too large. In r²SCAN, a cell of twice the area moved six shifts in three clean stacks by up to 0.04 eV (4% of a shift of 1 eV), and a 4 × 4 mesh of k-points by up to 0.01. A shift between two layers includes this model's interface dipole. Its error can only be judged from the band offsets, which have the functional's own error too. In our DFT code's HSE06 its barrier for holes from Si into amorphous SiO₂, as a mean over its interfaces, is 0.91 eV (20%) under the median of 4 laboratories' measurements. In our DFT code's HSE06 its barrier for holes from amorphous HfO₂ into amorphous SiO₂, as a mean over its interfaces, is 0.26 eV (25%) under the median of 2 laboratories' measurements. Over this study's defects the size checks average 0.02, 0.03 and 0.07 eV at charges 0, ±1 and ±2 (about 9, 3 and 6% of the initial-state changes), though far-reaching forms have none. At ±3 and ±4, where few have one, the correction for the defect's images averages 0.4 eV (25%). No higher charge has one, so those are the least sure. ", "notes": ["With the defect in charge −1, 4 bonds beyond the defect's own atoms have formed or broken, so the changes include a rearrangement of the stack.", "A hole and its periodic images can pull an empty level under the filled ones, and the lowest state then has electrons in that level, which sudden photoemission need not put there. Where that happened or was likely, or the run didn't settle, the value is instead that of the state which direct minimisation reaches from the ground state's orbitals, with no empty bands, of which VASP warns. That is so in HSE06, r²SCAN and PBEsol for Hf260 in the clean stack, Hf265 in the clean stack, Hf255 in the clean stack, Hf238 in the clean stack, Hf255 in charge +1, Hf238 in charge +1 and Hf255 in charge −1, and in r²SCAN and PBEsol for Hf238 in charge −1.", "No value is given where the far atoms' levels don't move as a lone hole would move them, so that its images can't be removed. That is so in PBEsol for O173 in charge +1.", "No value is given where a run didn't converge or gave no result. That is so in HSE06 for Hf238 in charge −1."], "conventions": "A shift is positive where the binding energy is higher, and counts from a layer's mean line in the clean stack: O 1s from that of the amorphous SiO₂ between interfaces 1 and 2 and Hf 4f from that of the amorphous HfO₂. A mean line is that of the layer's regular inner atoms, with their mean initial state and the mean screening of up to three of them. A shift's initial-state part is that of the core's Kohn–Sham level in the ground state, and its final-state part is the rest, which comes from how the hole is screened. Each binding energy is calculated as a difference from the same line in a gas, and put on an absolute scale by the measured O 1s at 539.9 eV in H₂O (as given in Huang, J. Chem. Theory Comput., 20, 7990, 2024). A shift uses no measured value. The valence edge of Si is its bulk's, at the layer's middle in the clean stack, in each functional's own bands, and a crystal's includes spin–orbit coupling. Its distance from this cell's last filled level is our DFT code's, with r²SCAN's for PBEsol. A measurement from the Fermi level is higher by that level's height over the edge. An IAO charge is an atom's charge in our DFT code's intrinsic atomic orbitals, in HSE06, without the hole. Atoms keep their numbers in the clean stack. A depth counts from the plane that divides two layers, which an interface's own atoms can lie on either side of. Interface 1 is the upper (110) face of Si under SiO₂. Interface 2 is the first interface of SiO₂ with HfO₂. Interface 3 is the second interface of SiO₂ with HfO₂. Interface 4 is the lower (110) face of Si under SiO₂. Added atoms follow the last. A change is an atom's binding energy with the defect, less its own in the clean stack. Places in Å count from the defect's centre, with z across the layers. A size check is what a cell of twice the area, relaxed again, would add to a line's initial-state part, going by the potential at that atom in our DFT code's HSE06. The values don't include it.", "mean_lines_of_the_clean_stack": [{"line": "O 1s", "layer": "amorphous SiO₂ between interfaces 1 and 2", "inner_atoms": 19, "of_which_a_hole_counts_in_the_mean": 3, "shift_eV": "the zero", "O 1s binding energy from the valence edge of Si, eV": {"HSE06": 531.88, "r²SCAN": 532.19, "PBEsol": 532.32}, "standard_deviation_of_their_initial_state_shifts_in_PBEsol_eV": 0.23, "slope_of_the_layer's_initial_state_shifts_along_z_in_PBEsol_eV_per_nm": 0.42, "part of the line that is screening by the other layers, in the continuum model, eV": -0.62}, {"line": "Hf 4f", "layer": "amorphous HfO₂", "inner_atoms": 14, "of_which_a_hole_counts_in_the_mean": 3, "shift_eV": "the zero", "Hf 4f binding energy from the valence edge of Si, less that of gaseous HfF₄ from the vacuum, eV": {"HSE06": -8.82, "r²SCAN": -8.5, "PBEsol": -8.36}, "standard_deviation_of_their_initial_state_shifts_in_PBEsol_eV": 0.22, "slope_of_the_layer's_initial_state_shifts_along_z_in_PBEsol_eV_per_nm": -0.18, "part of the line that is screening by the other layers, in the continuum model, eV": 0.01}, {"line": "O 1s", "layer": "amorphous HfO₂", "inner_atoms": 29, "of_which_a_hole_counts_in_the_mean": 3, "shift_eV": {"HSE06": -1.73, "r²SCAN": -1.76, "PBEsol": -1.64}, "O 1s binding energy from the valence edge of Si, eV": {"HSE06": 530.15, "r²SCAN": 530.42, "PBEsol": 530.68}, "standard_deviation_of_their_initial_state_shifts_in_PBEsol_eV": 0.32, "slope_of_the_layer's_initial_state_shifts_along_z_in_PBEsol_eV_per_nm": -0.18, "part of the line that is screening by the other layers, in the continuum model, eV": 0.01}, {"line": "O 1s", "layer": "amorphous SiO₂ between interfaces 3 and 4", "inner_atoms": 14, "of_which_a_hole_counts_in_the_mean": 3, "shift_eV": {"HSE06": -0.12, "r²SCAN": -0.11, "PBEsol": -0.07}, "O 1s binding energy from the valence edge of Si, eV": {"HSE06": 531.76, "r²SCAN": 532.08, "PBEsol": 532.25}, "standard_deviation_of_their_initial_state_shifts_in_PBEsol_eV": 0.2, "slope_of_the_layer's_initial_state_shifts_along_z_in_PBEsol_eV_per_nm": 0.2, "part of the line that is screening by the other layers, in the continuum model, eV": -0.55}], "the_same_atoms_in_the_clean_stack": [{"atom": "O173", "place": "3.0 Å into the amorphous HfO₂ from interface 3", "bonds_angstrom": {"Hf238": 1.881, "Hf218": 2.022}, "bond_angles_degrees": [135], "iao_charge": -0.73, "O 1s shift, eV": {"HSE06": -2.76, "r²SCAN": -2.75, "PBEsol": -2.58}, "parts_of_PBEsol's_shift_eV": {"initial_state": -1.41, "final_state": -1.17}}, {"atom": "Hf255", "place": "4.0 Å into the amorphous HfO₂ from interface 3", "bonds_angstrom": {"O221": 1.88, "O244": 2.003, "O248": 2.086, "O187": 2.092, "O157": 2.102}, "iao_charge": 1.52, "Hf 4f shift, eV": {"HSE06": -0.39, "r²SCAN": -0.37, "PBEsol": -0.33}, "parts_of_PBEsol's_shift_eV": {"initial_state": -0.42, "final_state": 0.09}}, {"atom": "Hf238", "place": "2.2 Å into the amorphous HfO₂ from interface 3", "bonds_angstrom": {"O173": 1.881, "O156": 2.02, "O171": 2.04, "O290": 2.096, "O182": 2.178}, "iao_charge": 1.56, "Hf 4f shift, eV": {"HSE06": -0.32, "r²SCAN": -0.31, "PBEsol": -0.27}, "parts_of_PBEsol's_shift_eV": {"initial_state": -0.37, "final_state": 0.1}}], "with_the_defect": [{"charge": "+1", "net_spin_moment_mu_B": 0, "Fermi levels at which our DFT code's HSE06 has it lowest of the charges that stayed at the defect, in eV over the valence edge of Si where that layer comes nearest, in a gap of 1.13 eV": [0.0, 0.97], "place": "2.4 Å into the amorphous HfO₂ from interface 3", "new_bonds_angstrom": {"O173–H291": 0.96, "Hf218–O251": 2.71}, "atoms_with_a_hole": [{"atom": "O173", "which": "bonded to the added H", "place": "2.9 Å into the amorphous HfO₂ from interface 3", "bonds_angstrom": {"H291": 0.961, "Hf238": 1.995, "Hf218": 2.333}, "bond_angles_degrees": [97, 124, 130], "iao_charge": -0.75, "O 1s shift, eV": {"HSE06": -0.26, "r²SCAN": -0.29}, "change_eV": {"HSE06": 2.51, "r²SCAN": 2.46}, "size_check_eV": 0.02}, {"atom": "Hf255", "which": "3.6 Å from the defect's centre", "place": "4.0 Å into the amorphous HfO₂ from interface 3", "bonds_angstrom": {"O221": 1.873, "O244": 2.01, "O248": 2.073, "O187": 2.086, "O157": 2.104}, "iao_charge": 1.52, "Hf 4f shift, eV": {"HSE06": -0.31, "r²SCAN": -0.31, "PBEsol": -0.29}, "parts_of_PBEsol's_shift_eV": {"initial_state": -0.38, "final_state": 0.09}, "change_eV": {"HSE06": 0.08, "r²SCAN": 0.06, "PBEsol": 0.03}, "parts_of_PBEsol's_change_eV": {"initial_state": 0.04, "final_state": -0.01}, "size_check_eV": 0.03}, {"atom": "Hf238", "which": "2.7 Å from the defect's centre", "place": "2.1 Å into the amorphous HfO₂ from interface 3", "bonds_angstrom": {"O173": 1.995, "O156": 1.999, "O171": 2.007, "O290": 2.061, "O182": 2.072}, "iao_charge": 1.61, "Hf 4f shift, eV": {"HSE06": 0.37, "r²SCAN": 0.34, "PBEsol": 0.31}, "parts_of_PBEsol's_shift_eV": {"initial_state": 0.2, "final_state": 0.11}, "change_eV": {"HSE06": 0.69, "r²SCAN": 0.64, "PBEsol": 0.58}, "parts_of_PBEsol's_change_eV": {"initial_state": 0.57, "final_state": 0.01}, "size_check_eV": 0.01}], "near_atoms_angstrom": {"H291": [0.0, 0.0, 0.0], "O173": [-0.8, -0.11, -0.52], "O279": [2.16, 0.36, 0.74], "O240": [-0.06, 1.16, 2.06], "O204": [0.73, 1.81, -1.33], "O221": [1.2, -1.03, -1.9], "Hf218": [0.09, 0.48, -2.59], "Hf238": [-2.64, 0.16, 0.22], "Si200": [1.44, 0.58, 2.2], "O271": [1.25, -0.87, 2.78], "O150": [-1.33, 2.89, 0.73], "Hf285": [2.59, 2.01, -0.72], "O156": [-2.89, -1.56, 1.21], "Si151": [-0.85, 2.56, 2.23], "O160": [-1.95, 0.04, -2.98], "O157": [2.51, -2.59, 0.24], "Hf255": [1.59, -2.84, -1.64]}, "PBEsol's initial-state changes of the near atoms' lines, with no hole, eV": {"O173 1s": 1.48, "O279 1s": 0.22, "O240 1s": 0.16, "O204 1s": 0.08, "O221 1s": 0.07, "Hf218 4f": 0.31, "Hf238 4f": 0.57, "Si200 2p": 0.11, "O271 1s": 0.15, "O150 1s": 0.23, "Hf285 4f": 0.09, "O156 1s": 0.18, "Si151 2p": 0.21, "O160 1s": 0.18, "O157 1s": 0.04, "Hf255 4f": 0.04}}, {"charge": "−1", "net_spin_moment_mu_B": 0, "Fermi levels at which our DFT code's HSE06 has it lowest of the charges that stayed at the defect, in eV over the valence edge of Si where that layer comes nearest, in a gap of 1.13 eV": [0.97, 1.13], "place": "3.7 Å into the amorphous HfO₂ from interface 3", "new_bonds_angstrom": {"O150–Hf238": 2.72, "Hf218–O251": 2.71, "O221–Hf224": 2.23, "Hf255–H291": 2.04, "Hf258–H291": 2.15}, "broken_bonds_angstrom": {"O174–Hf241": 2.86}, "atoms_with_a_hole": [{"atom": "O173", "which": "3.4 Å from the defect's centre", "place": "3.2 Å into the amorphous HfO₂ from interface 3", "bonds_angstrom": {"Hf238": 1.891, "Hf218": 2.062}, "bond_angles_degrees": [132], "iao_charge": -0.74, "O 1s shift, eV": {"HSE06": -2.84, "r²SCAN": -2.82, "PBEsol": -2.63}, "parts_of_PBEsol's_shift_eV": {"initial_state": -1.37, "final_state": -1.26}, "change_eV": {"HSE06": -0.08, "r²SCAN": -0.07, "PBEsol": -0.04}, "parts_of_PBEsol's_change_eV": {"initial_state": 0.04, "final_state": -0.08}}, {"atom": "Hf255", "which": "bonded to the added H", "place": "4.0 Å into the amorphous HfO₂ from interface 3", "bonds_angstrom": {"O244": 2.003, "O221": 2.02, "H291": 2.041, "O248": 2.101, "O187": 2.128, "O157": 2.178}, "iao_charge": 1.5, "Hf 4f shift, eV": {"HSE06": -0.29, "r²SCAN": -0.26, "PBEsol": -0.22}, "parts_of_PBEsol's_shift_eV": {"initial_state": -0.14, "final_state": -0.08}, "change_eV": {"HSE06": 0.1, "r²SCAN": 0.11, "PBEsol": 0.11}, "parts_of_PBEsol's_change_eV": {"initial_state": 0.27, "final_state": -0.16}}, {"atom": "Hf238", "which": "5.2 Å from the defect's centre", "place": "2.2 Å into the amorphous HfO₂ from interface 3", "bonds_angstrom": {"O173": 1.891, "O156": 2.04, "O171": 2.078, "O290": 2.086, "O182": 2.246, "O150": 2.72}, "iao_charge": 1.58, "Hf 4f shift, eV": {"r²SCAN": -0.16, "PBEsol": -0.11}, "parts_of_PBEsol's_shift_eV": {"initial_state": -0.18, "final_state": 0.07}, "change_eV": {"r²SCAN": 0.15, "PBEsol": 0.16}, "parts_of_PBEsol's_change_eV": {"initial_state": 0.19, "final_state": -0.03}}], "near_atoms_angstrom": {"H291": [0.0, 0.0, 0.0], "Hf255": [-0.94, -1.79, -0.31], "Hf258": [1.26, -0.1, 1.74], "O157": [0.12, -1.83, 1.6], "O279": [-0.32, 1.35, 2.11], "O221": [-2.05, -0.64, -1.54], "O244": [0.85, -2.32, -1.04], "O191": [1.91, 1.74, 0.94], "O131": [-0.75, 1.46, -2.41], "Hf285": [0.05, 2.93, 0.6], "Hf218": [-2.54, 1.34, -1.28], "O204": [-1.75, 2.7, -0.08], "O158": [2.68, -1.56, 1.19], "O173": [-3.28, 0.72, 0.54], "O226": [1.17, -0.3, -3.47], "O248": [-2.14, -2.88, 1.02], "Hf276": [1.92, -3.4, 0.46], "Hf238": [-4.87, 1.14, 1.48]}, "PBEsol's initial-state changes of the near atoms' lines, with no hole, eV": {"Hf255 4f": 0.27, "Hf258 4f": -0.3, "O157 1s": -0.15, "O279 1s": -0.24, "O221 1s": 0.1, "O244 1s": -0.05, "O191 1s": -0.17, "O131 1s": 0.03, "Hf285 4f": -0.25, "Hf218 4f": -0.07, "O204 1s": -0.45, "O158 1s": -0.17, "O173 1s": 0.04, "O226 1s": 0.0, "O248 1s": -0.07, "Hf276 4f": 0.03}}], "agreement_of_the_functionals_on_the_changes": {"margin": 0.1, "all methods": {"on_each_atom's_sign": {"agree": 3, "disagree": 0, "too_close_to_tell": 3}, "on_each_pair's_order": {"agree": 10, "disagree": 0, "too_close_to_tell": 4}}, "HSE06 against r²SCAN": {"on_each_atom's_sign": {"agree": 2, "disagree": 0, "too_close_to_tell": 3}, "on_each_pair's_order": {"agree": 9, "disagree": 0, "too_close_to_tell": 1}, "mean_difference": 0.02, "mean_absolute_difference_as_percent_of_the_mean_size": 4.2, "mean_absolute_difference_in_changes_between_atoms_as_percent_of_their_mean_size": 3.2}, "PBEsol against r²SCAN": {"on_each_atom's_sign": {"agree": 3, "disagree": 0, "too_close_to_tell": 2}, "on_each_pair's_order": {"agree": 6, "disagree": 0, "too_close_to_tell": 4}, "mean_difference": -0.01, "mean_absolute_difference_as_percent_of_the_mean_size": 12.6, "mean_absolute_difference_in_changes_between_atoms_as_percent_of_their_mean_size": 14.6}}, "median minutes for one hole on 32 CPUs, with each functional starting from the last one's orbitals": {"PBEsol": 7.4, "r²SCAN": 8.8, "HSE06": 65.4}, "run_times": ["single points of the ground state in VASP, in PBEsol, then r²SCAN, then HSE06, 3 runs (290 to 291 atoms): 5,812 to 6,382 s each on 32 vCPUs (AMD EPYC).", "single points with a core hole in VASP, in PBEsol, then r²SCAN, then HSE06, 12 runs (290 to 291 atoms): 2,695 to 7,161 s each on 32 vCPUs (AMD EPYC, Intel Xeon).", "single points with a core hole and no empty bands in VASP, from PBEsol's ground state, in PBEsol, then r²SCAN, then HSE06, 7 runs (290 to 291 atoms): 10,421 to 35,911 s each on 32 vCPUs (AMD EPYC, Intel Xeon).", "single points in VASP, with no result as it passed its time limit: 43,204 s on 32 vCPUs (AMD EPYC).", "single points with a core hole and no empty bands in VASP, from PBEsol's ground state, in PBEsol, then r²SCAN (291 atoms): 1,089 s on 32 vCPUs (AMD EPYC)."]}